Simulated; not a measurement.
{"formula": "Ti5Nb5Sb6", "space_group": "Amm2", "property": "Mössbauer parameters", "of": {"nucleus": "121Sb"}, "method": {"name": "r²SCAN", "program": "dft", "known_error": "In our tests its isomer shifts missed 16 measured ones by 0.5 mm/s on average, and its quadrupole couplings missed 83 measured ones of various elements, three of them Sb's, by 10% in the median."}, "notes": ["The parameters are for atoms at rest. Velocities are for the γ ray of 37.13 keV. The coupling is eQVzz, for the ground level's tabulated quadrupole moment Q of −543 mb (Stone, IAEA, INDC(NDS)-0833, 2021). A site's number counts its element's sites in the structure's order.", "The isomer shift is against InSb, from the density at the nucleus by a straight line that is fitted to the measured shifts of 16 sites. In our tests that line put InSb itself at +0.47 mm/s, and not at zero. How well it ranks similar crystals hasn't been tested.", "Spin–orbit coupling is left out, which can move the gradients at and beside Sb. In our tests it moved some heavy elements' by next to nothing, and Bi's in Bi₂Se₃ by over half."], "values": {"sites": {"Sb1": {"isomer_shift_mm_per_s": 2.19, "quadrupole_coupling_mm_per_s": -6.96, "Vzz_1e21_V_per_m2": 15.9, "asymmetry": 0.41, "Vzz_axis": "along a"}, "Sb2": {"isomer_shift_mm_per_s": 2.12, "quadrupole_coupling_mm_per_s": 5.82, "Vzz_1e21_V_per_m2": -13.3, "asymmetry": 0.35, "Vzz_axis": "along b"}, "Sb3": {"isomer_shift_mm_per_s": 2.18, "quadrupole_coupling_mm_per_s": -6.31, "Vzz_1e21_V_per_m2": 14.4, "asymmetry": 0.47, "Vzz_axis": "along a"}, "Sb4": {"isomer_shift_mm_per_s": 2.18, "quadrupole_coupling_mm_per_s": 6.04, "Vzz_1e21_V_per_m2": -13.8, "asymmetry": 0.29, "Vzz_axis": "at 33° to its shortest bond (to Ti)"}}, "mean_isomer_shift_mm_per_s": 2.17}, "structure": {"cell": {"a": 5.393, "b": 13.974, "c": 8.115}, "sites": [["Ti", "2a", 0, 0, 0], ["Ti", "8f", 0.243, 0.1672, 0.2294], ["Nb", "2b", 0.5, 0, 0.5189], ["Nb", "4d", 0, 0.1364, 0.5913], ["Nb", "4e", 0.5, 0.0993, 0.828], ["Sb", "2a", 0, 0, 0.3493], ["Sb", "2b", 0.5, 0, 0.1339], ["Sb", "4d", 0, 0.1851, 0.9172], ["Sb", "4e", 0.5, 0.2043, 0.5244]], "relaxed_in": "r²SCAN", "starting_structure": "a calculated one from the Alexandria database"}, "ground_state": {"method": "r²SCAN", "program": "dft", "energy_above_hull_meV_per_atom": 100, "magnetic_order": "none"}, "notes_on_the_results": {"notes": ["By Löwdin's projections, Sb1's valence shell holds 1.45 s and 3.64 p electrons, of which the p orbital along the axis of Vzz holds 1.14 electrons, and the two across it 1.25 each on average; Sb3's valence shell holds 1.46 s and 3.66 p electrons, of which the p orbital along the axis of Vzz holds 1.16 electrons, and the two across it 1.25 each on average; Sb4's valence shell holds 1.47 s and 3.66 p electrons, of which the p orbital along the axis of Vzz holds 1.31 electrons, and the two across it 1.18 each on average. These counts move charge from anions to cations, so they compare only between sites with like neighbours, and to about 0.03 electron. In our tests an imbalance of under 0.2 electron followed the gradient poorly. In a few test crystals an s electron was worth about −19 mm/s of shift, and a p electron +1."]}, "run_times": {"this_property": ["r²SCAN single point with electric field gradients, 2 runs (16 atoms): 49 s (288 k-points) and 64 s (576 k-points) on 16 vCPUs (Intel Xeon).", "r²SCAN single point (16 atoms, 288 k-points): 37 s on 16 vCPUs (Intel Xeon).", "Together these used 40 vCPU-minutes."]}}